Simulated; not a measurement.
{"subject": "InGaZnO₄ with Nb on 6.25% of the In sites (7.7×10²⁰ cm⁻³)", "series": ["Dopants on 6.25% of the In sites of InGaZnO₄ (7.7×10²⁰ cm⁻³)", "Nb on In in InGaZnO₄"], "host": {"name": "InGaZnO₄", "space_group": "R3m", "conventional_vectors_ang": {"a": [-1.655, 2.867, 0.0], "b": [3.311, 0.0, 0.0], "c": [0.0, 0.0, -25.765]}, "about": "Its lattice was relaxed beforehand in our DFT code, with r²SCAN. It's a crystal with its Ga and Zn in separate layers. Real IGZO has those mixed, and in transistors is mostly amorphous.", "conduction_edge_at": "Γ", "valence_edge_at": "0.33 of the way from Γ to Z"}, "cell": {"about": "One neutral dopant in a periodic cell with the undoped lattice, so the dopants form an ordered array, all of them substitutional, with no pairs, clusters or compensating defects. It doesn't show whether so much can be dissolved, or how much of it would be active in a real sample. In particular, one neutral dopant can't form a negative DX centre by taking another's electron.", "formula": "Zn16In15Ga16O64Nb", "nearest_dopants_apart_ang": 11.5, "vectors_ang": [[-6.621, 3.823, 8.588], [6.621, 3.823, 8.588], [0.0, 7.646, -8.588]]}, "structure": {"method": "r²SCAN in VASP 6.6.1 (our patched build), on a k-mesh of 3×3×3, through Γ, with our own optimiser. PBEsol first relaxed 6 starts with no symmetry in a cell of 63 atoms: the dopant on its site, with its neighbours moved out or in, with a bond broken in either of two ways, and shaken. r²SCAN then relaxed the lowest few there, each with the symmetry that it nearly had, and the best once more with no symmetry and a bond stretched. That search was repeated in a cell of 28 atoms, where free electrons cost more, and its best form, if new, was tried too. The lowest, and up to five others that might be lower at this concentration, were then relaxed in this cell. A form with less symmetry is taken only if it's lower by about 0.03 eV. In r²SCAN, a dopant whose valence differs from the replaced atom's began with a moment, and unless one is given lost it, or was lower without it. A hybrid's own relaxation, which wasn't run, might trap a carrier that this leaves free.", "known_error": "The search can miss a lower form for a dopant with two or more spare electrons. ", "site": "In site, beside 6 O", "point_group": "3m", "keeps_the_site's_symmetry": true, "dopant's_move_ang": 0.05, "bonds_ang": ["O 2.066", "O 2.066", "O 2.066", "O 2.100", "O 2.100", "O 2.100"], "moment_bohr_magnetons": 0.93, "the_replaced_atom's_bonds_ang": ["O 2.185", "O 2.185", "O 2.185", "O 2.191", "O 2.191", "O 2.191"], "atoms_near_the_dopant_ang": ["Nb 0.000 0.000 0.000", "O 1.569 0.906 0.993", "O 0.000 -1.811 0.993", "O -1.569 0.906 0.993", "O 1.556 -0.898 -1.087", "O 0.000 1.796 -1.087", "O -1.556 -0.898 -1.087", "O 0.000 0.000 -3.154", "In 1.661 2.885 -0.062", "In -1.668 -2.881 -0.062", "In -1.661 2.885 -0.062", "In -3.329 -0.004 -0.062", "In 1.668 -2.881 -0.062", "In 3.328 -0.004 -0.062", "O 0.000 0.000 3.546", "Zn 1.651 0.953 2.996", "Zn 0.000 -1.907 2.996", "Zn -1.651 0.953 2.996", "Ga 1.646 -0.950 -3.089", "Ga 0.000 1.901 -3.089", "Ga -1.646 -0.950 -3.089", "O 3.286 -1.897 0.999", "O 0.000 3.795 0.999", "O -3.286 -1.897 0.999", "O 3.293 1.901 -1.101", "O 0.000 -3.802 -1.101", "O -3.293 1.901 -1.101"], "other_forms": [{"energy_over_it_eV": 0.08, "site": "In site, beside 6 O", "point_group": "m", "keeps_the_site's_symmetry": false, "dopant's_move_ang": 0.28, "bonds_ang": ["O 2.064", "O 2.064", "O 2.114", "O 2.138", "O 2.138", "O 2.151", "O 2.460"], "moment_bohr_magnetons": 1.0}], "notes": ["Another site or form lies close, and the other methods might prefer it."]}, "lattice_strain": {"method": "r²SCAN in VASP 6.6.1 (our patched build): the doped cell's stress, less the undoped cell's and corrected for the plane waves' cutoff and the forces left on its atoms, over the host's stiffness. This is the strain that would free the cell, to first order, averaged over the dopant's orientations. It includes the free carriers' own effect. The bands below are at the undoped lattice, and the gap's further change is the undoped host's under this strain, in r²SCAN.", "known_error": "Against measured lattices, for 17 dopants in Si, Ge, diamond, GaAs, GaSb and two oxides, the median error in the strain over the dopants' density was 0.25 Å³, or 9%, with every sign right, which passed our check. In those oxides, Nb's in SrTiO₃ was 1% too large, and Sn's in In₂O₃ 37% too small. It has no layered host. ", "mean_linear_strain_percent": 0.086, "by_axis_percent": {"across c": 0.085, "along c": 0.088}, "linear_strain_over_the_dopants'_density_ang3": 1.12, "gap's_further_change_eV": -0.01}, "bands": {"method": "Each method is a self-consistent run in VASP 6.6.1 (our patched build) on the structure above, with a Gaussian smearing of 0.08 eV and no spin–orbit coupling. Our own script unfolds its orbitals by projecting them on the host's Bloch states. A doped cell's band edge is where most of the weight of the host's edge state has gone, so the dopant's own states may lie in the gap beyond it. Where the dopant splits degenerate states, an edge or valley is the mean of those that fold onto one k-point of the cell. Changes are from the same cell with no dopant, and an edge's own shift is against the mean potential at the cores of the host's atoms beyond the dopant's neighbours. A share on an atom is that of the weight within all the atoms' spheres. Carriers count as free where over half of their orbital (or 35%, if that gives a whole number of them) lies on the host's few states nearest the edge, or nearly all on its nearest dozen, and the edge itself holds some. Two filled orbitals that share one such state evenly count as one. The plane waves reach 430 eV, with the PAW files Ga_d_GW, In_d_GW, Nb_sv, O_GW and Zn_GW. The undoped host's Fermi surface for that many carriers comes from fine k-meshes of its primitive cell, in the same method, at 0 K, and gives the rigid bands' values. The unfolded band's shift and slope at one pair of k-points then give the values with the dopant, and those with the same carriers in a uniform background in its place. Those points lie away from the array's Bragg planes, on HSE06's surface for the nearest of 0.5, 1, 2 or 3 carriers in the cell. An ordered array also slows an orbital just by mixing in the host's states that it folds nearby, as a random alloy wouldn't. So the slope is divided by that which the same mixture of up to 14 of the nearest would have in the rigid bands. The Fermi level and the edges keep the array's repulsion between those states, except among nearly level ones, whose mean is taken. The optical mass is ne²/ε₀ωp², with ωp unscreened, so a measured plasma edge lies lower by about √ε∞. It has no enhancement by phonons. None of these functionals has the carriers' dynamical screening, which narrows a real doped crystal's gap, and only the hybrid has part of their exchange. The absorption edge is the lowest vertical transition that the carriers don't block, whether or not it's allowed, with no excitons or band tails. The band that holds no carriers is taken to shift as its edge does. The array folds host states near the conduction edge onto each other, and the dopant's self-consistent potential mixes them. The scattering potential is the root-mean-square matrix element between those that first become nearly level, about 1.09 eV from the edge and 0.60 Å⁻¹ apart, times the cell's volume. Where a second band is nearly level at the same wavevector, the mean includes the element with it too, which may be zero by symmetry. In the Born approximation the rate of scattering between them goes as its square. It isn't a mobility, and says nothing of scattering between other states. It's left out where the dopant mixes them strongly with further levels. Levels are from the doped cell's valence edge, and their ranges are over the k-points that were run. The dopant's own are the states with over a quarter of their weight on it, within the energies that were looked at. For these levels, an edge that isn't well defined is taken as the undoped cell's, aligned by the potential at the cores, or, in a cell with no free carriers or partly filled band, as its lowest empty level, if that is higher.", "known_error": "The masses missed our check against measured plasma energies: for 10 pairs of host and dopant, HSE06's median error was 32%, and the meta-GGAs' 19 to 34%. In HSE06, Mo in In₂O₃ got no mass, and counts as a miss. P in Ge was within 1%, Sn in In₂O₃ about 10% too light, C in GaAs 45% too heavy, and Nb in SrTiO₃ 65% too light. Two labs' masses for Al in ZnO themselves differ by a factor of 1.8. The rise of the absorption edge, or of the Fermi level over the valence edge, missed our check: for 10 donors in oxides and GaN, HSE06's was always above the measured one, by a median of 0.24 eV, or 82%, and the meta-GGAs' by 0.23 to 0.29 eV. It had the right order in 39 of the 41 pairs of one lab's samples that differ by over 0.05 eV. The gap's narrowing by carriers missed our check: for Si in β-Ga₂O₃ and Zn in GaAs, HSE06 gave only about 12% of that inferred from measurements, and the meta-GGAs about 5%. Which of a dopant's carriers are bound, and its own levels, weren't checked against measurements, and one dopant in a cell can't be a mixture of charge states. Mo on 6.25% of In₂O₃'s In sites has no free electrons here in HSE06, though measured Mo-doped films have 2 to 5×10²⁰ cm⁻³. In our tests on F in ZnO and Al in Si, a cutoff of 620 eV with finer grids moved the meta-GGAs' change of gap, Fermi level and mass by at most 1%. For Al in 54 atoms of Si, a finer k-mesh moved HSE06's by 3%, 1% and under 1%. The array's shape matters. For 147 dopants in two shapes of cell, scaled to one concentration, r²SCAN's change of gap differed by a median of 0.012 eV (28% of it), and for one in ten by over 0.04 eV, or more than its own size. Between two shapes of cell, for 120 donors and acceptors in r²SCAN, the dopant's effect on the Fermi level differed by a median of 0.006 eV (2% of its depth), and for one in ten by over 0.04 eV (9%). Its effect on the mass differed by under 4% of the mass for nine in ten. ", "r²SCAN, a meta-GGA": {"k_mesh": "3×3×3, through Γ", "spin": "It was started with a moment, and the array's moments are all parallel. An edge's level is the two spins' mean.", "outcome": "The dopant mixes so strongly with the host's conduction band that its electrons are neither clearly free nor clearly bound, so they are given no number, Fermi level or mass.", "moment_bohr_magnetons": {"cell": 0.93, "in_the_dopant's_sphere": 0.75, "in_its_neighbours'": -0.01}, "undoped_gap_eV": 1.746, "gap_change_eV": 0.016, "conduction_edge": {"shift_eV": 0.025, "weight_kept_percent": 96, "on_the_dopant_percent": 1.6, "minority_spin_over_majority_eV": 0.02}, "valence_edge": {"shift_eV": 0.009, "weight_kept_percent": 99, "on_the_dopant_percent": 0.0, "minority_spin_over_majority_eV": 0.0}, "conduction_band_at_the_level_that_one_electron_for_each_dopant_would_reach": {"slope_over_the_undoped_band's": 0.95, "with_only_the_seven_nearest_put_down_to_the_array": 0.95, "with_the_array's_own_slowing": 0.94, "weight_kept_percent": 92, "on_the_dopant_percent": 5.1, "mostly_in_its_shell": "d", "on_the_replaced_atom_when_undoped_percent": 1.8}, "scattering_potential_for_electrons_eV_ang3": 53.0, "dopant's_own_levels": [{"shell": "d", "lies": "in the conduction band", "spin": "majority", "mean_eV": 2.35, "range_eV": [2.25, 2.43], "filled_percent": 100, "on_the_dopant_percent": 65}, {"shell": "d", "lies": "in the conduction band", "spin": "majority", "mean_eV": 3.22, "range_eV": [3.2, 3.34], "filled_percent": 0, "on_the_dopant_percent": 71}, {"shell": "d", "lies": "in the conduction band", "spin": "minority", "mean_eV": 3.58, "range_eV": [3.52, 3.65], "filled_percent": 0, "on_the_dopant_percent": 68}, {"shell": "d", "lies": "in the conduction band", "spin": "minority", "mean_eV": 4.47, "range_eV": [4.29, 4.72], "filled_percent": 0, "on_the_dopant_percent": 52}], "energies_looked_at_eV": [-1.1, 5.3]}, "TASK, a meta-GGA made for band gaps": {"k_mesh": "3×3×3, through Γ", "spin": "It was started with a moment, and the array's moments are all parallel. An edge's level is the two spins' mean.", "outcome": "The run's coarse k-mesh counts 0.99 free electrons for each dopant, but our finer estimate is unreliable here, so they are given no number, Fermi level or mass.", "moment_bohr_magnetons": {"cell": 1.0, "in_the_dopant's_sphere": 0.85, "in_its_neighbours'": -0.07}, "undoped_gap_eV": 2.672, "conduction_edge": {"note": "It isn't well defined, since the dopant spreads its weight over levels that lie well apart.", "split_in_the_majority_spin_between": [{"shift_eV": -0.139, "weight_percent": 37}, {"shift_eV": 0.087, "weight_percent": 62}]}, "valence_edge": {"shift_eV": 0.01, "weight_kept_percent": 99, "on_the_dopant_percent": 0.0, "minority_spin_over_majority_eV": 0.0}, "impurity_bands_in_the_gap": [{"spin": "majority", "mean_eV": 2.6, "range_eV": [2.52, 2.61], "filled_percent": 100, "on_the_dopant_percent": 77, "on_its_neighbours_percent": 9, "can_hold_electrons": 1}], "dopant's_own_levels": [{"shell": "d", "lies": "in the gap", "spin": "majority", "mean_eV": 2.6, "range_eV": [2.52, 2.75], "filled_percent": 100, "on_the_dopant_percent": 77}, {"shell": "d", "lies": "in the conduction band", "spin": "majority", "mean_eV": 3.54, "range_eV": [3.54, 3.54], "filled_percent": 1, "on_the_dopant_percent": 75}, {"shell": "d", "lies": "in the conduction band", "spin": "majority", "mean_eV": 3.57, "range_eV": [3.56, 3.57], "filled_percent": 0, "on_the_dopant_percent": 78}, {"shell": "d", "lies": "in the conduction band", "spin": "minority", "mean_eV": 4.31, "range_eV": [4.26, 4.39], "filled_percent": 0, "on_the_dopant_percent": 71}, {"shell": "d", "lies": "in the conduction band", "spin": "minority", "mean_eV": 5.12, "range_eV": [5.01, 5.49], "filled_percent": 0, "on_the_dopant_percent": 58}], "energies_looked_at_eV": [-1.2, 6.2]}, "LAK, a meta-GGA made for gaps and bonding": {"k_mesh": "3×3×3, through Γ", "spin": "It was started with a moment, and the array's moments are all parallel. An edge's level is the two spins' mean.", "outcome": "Each dopant gives 1 free electron to the host's conduction band, or 7.7×10²⁰ cm⁻³.", "moment_bohr_magnetons": {"cell": 0.97, "in_the_dopant's_sphere": 0.78, "in_its_neighbours'": 0.0}, "undoped_gap_eV": 1.978, "gap_change_eV": 0.012, "conduction_edge": {"shift_eV": 0.022, "weight_kept_percent": 88, "on_the_dopant_percent": 5.7, "split_in_the_majority_spin_between": [{"shift_eV": 0.003, "weight_percent": 88}, {"shift_eV": 0.322, "weight_percent": 11}], "minority_spin_over_majority_eV": 0.038}, "valence_edge": {"shift_eV": 0.01, "weight_kept_percent": 99, "on_the_dopant_percent": 0.0, "minority_spin_over_majority_eV": 0.0}, "free_electrons": {"with_the_dopant": {"fermi_level_above_the_conduction_edge_eV": 0.973, "fermi_level_above_the_valence_edge_eV": 2.963, "absorption_edge's_rise_eV": 0.987, "optical_mass_in_electron_masses": 0.407, "unscreened_plasma_energy_eV": 1.61}, "undoped_in_a_uniform_background": {"gap_change_eV": 0.01, "fermi_level_above_the_conduction_edge_eV": 0.973, "absorption_edge's_rise_eV": 0.984, "optical_mass_in_electron_masses": 0.393, "unscreened_plasma_energy_eV": 1.64}, "undoped_with_rigid_bands": {"fermi_level_above_the_conduction_edge_eV": 0.971, "absorption_edge's_rise_eV": 0.973, "optical_mass_in_electron_masses": 0.393, "optical_mass_by_axis": {"across c": 0.39, "along c": 0.399}, "unscreened_plasma_energy_eV": 1.64, "states_at_the_fermi_level_per_eV_cm3": 1.5e+21}}, "band_at_the_fermi_surface": {"slope_over_the_undoped_band's": 0.97, "with_only_the_seven_nearest_put_down_to_the_array": 0.96, "with_the_array's_own_slowing": 0.96, "weight_kept_percent": 95, "on_the_dopant_percent": 2.8, "mostly_in_its_shell": "d", "on_the_replaced_atom_when_undoped_percent": 1.8}, "scattering_potential_for_electrons_eV_ang3": 52.0, "dopant's_own_levels": [{"shell": "d", "lies": "in the conduction band", "spin": "majority", "mean_eV": 2.25, "range_eV": [2.23, 2.29], "filled_percent": 100, "on_the_dopant_percent": 76}, {"shell": "d", "lies": "in the conduction band", "spin": "majority", "mean_eV": 3.33, "range_eV": [3.31, 3.34], "filled_percent": 0, "on_the_dopant_percent": 75}, {"shell": "d", "lies": "in the conduction band", "spin": "minority", "mean_eV": 3.77, "range_eV": [3.72, 3.84], "filled_percent": 0, "on_the_dopant_percent": 71}, {"shell": "d", "lies": "in the conduction band", "spin": "minority", "mean_eV": 4.66, "range_eV": [4.49, 4.91], "filled_percent": 0, "on_the_dopant_percent": 55}], "energies_looked_at_eV": [-1.1, 5.5]}, "no_result": {"HSE06": "It wasn't run in this cell."}, "agreement": "At the undoped lattice the gap widens in r²SCAN and LAK."}, "run_times": ["PBEsol relaxation of a doped cell in VASP, 12 runs (28 to 63 atoms): 84 to 1,227 s each on 8 vCPUs (AMD EPYC, Intel Xeon).", "r²SCAN relaxation of a doped cell in VASP, 16 runs (28 to 112 atoms): 1,322 to 15,631 s each on 32 vCPUs (AMD EPYC, Intel Xeon).", "r²SCAN relaxation of a doped cell in VASP, 3 runs (28 atoms): 915 to 2,303 s each on 16 vCPUs (AMD EPYC).", "r²SCAN bands of the doped cell in VASP (112 atoms): 3,081 s on 32 vCPUs (AMD EPYC).", "r²SCAN bands of the undoped cell in VASP (112 atoms): 1,329 s on 32 vCPUs (Intel Xeon).", "r²SCAN bands of the undoped cell with carriers in a uniform background in VASP (112 atoms): 1,928 s on 32 vCPUs (AMD EPYC).", "TASK bands of the doped cell in VASP (112 atoms): 5,352 s on 32 vCPUs (AMD EPYC).", "TASK bands of the undoped cell in VASP (112 atoms): 3,031 s on 32 vCPUs (AMD EPYC).", "TASK bands of the undoped cell with carriers in a uniform background in VASP (112 atoms): 2,335 s on 32 vCPUs (AMD EPYC).", "LAK bands of the doped cell in VASP (112 atoms): 6,704 s on 32 vCPUs (AMD EPYC).", "LAK bands of the undoped cell in VASP (112 atoms): 1,080 s on 32 vCPUs (Intel Xeon).", "LAK bands of the undoped cell with carriers in a uniform background in VASP (112 atoms): 1,717 s on 32 vCPUs (AMD EPYC).", "r²SCAN stress of the doped cell in VASP (112 atoms): 4,174 s on 32 vCPUs (Intel Xeon).", "r²SCAN stress of the undoped cell in VASP (112 atoms): 1,818 s on 32 vCPUs (AMD EPYC)."]}